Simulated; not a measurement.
{"step": "CH3C(CH)O* → CH3CO* + CH*", "face": "Ir(211)", "about": "Part of a network of reactions for the thermal atomic layer deposition of Ir on itself. The slab was cut from the crystal at rev-vdW-DF2's lattice (a = 3.859 Å), and is 8.5 Å thick, with its lowest 50% of atoms held. It has (111) terraces three atoms wide, between (100) steps. In rev-vdW-DF2's tests of this slab with Cl, CO and an adatom, a finer k-mesh than the energies' moved an energy of adsorption by up to 0.008 eV (0.4%), a wider cell (where the site was the same) by 0.009 eV (0.5%), and more held layers by 0.02 eV (1.2%), where the percentages are of those energies' mean size.", "method": "Plane-wave PAW DFT in our DFT code. rev-vdW-DF2 made the structures and vibrations, from starts that learned potentials proposed, and r²SCAN+rVV10, optB88-vdW and RPBE are single points on those structures. optB88-vdW is close kin to rev-vdW-DF2, so their agreement shows little, and RPBE has no dispersion, so it binds large fragments too weakly. A star marks what is adsorbed. Each fragment is alone in its cell on a clean face, where a film that grows is crowded and rough. Energies are electronic, with no zero-point energy unless they say so. The slab is Ir72, with its lowest 36 atoms held, in a cell of 1.09 nm² by 25 Å, with a dipole correction. Its k-mesh is 2×2 shifted for structures and 3×3 shifted for energies, which are extrapolated from a Gaussian smearing of 0.2 eV. Each energy had a search for lower electronic states. rev-vdW-DF2's also tested for a magnet, and the other methods have spin only where it found one. Wavenumbers are with the slab held still, so by the reduced mass the stretch of a bond to one of its atoms is too low, by up to about half where that atom is much the lighter. Reactants and products are each at their lowest found, and apart, from runs that aren't among those timed here. Atoms count as bonded within 1.22 times the sum of their covalent radii plus 0.1 Å, and hollows of different stacking aren't told apart.", "search": "The learned potential PET-MAD began 18 scans and 40 guesses with the bonds half made, and refined the lowest, which it also tried at 24 other places. Another learned potential climbed from 32 copies of the lowest tops. DFT tried 3 of the lowest paths, and a lower one may exist. Moves between sites and conformers are taken to be faster than the step. One calculator jumped between all these structures, which is the likely cause of any warning on its trajectory's energy.", "known_errors": ["Against 15 barriers of small molecules on Ru, Rh, Ir and NiAl, derived from measurements (three are those of functionals that match molecular beams, one of them RPBE), the mean absolute error was 0.41 eV (46% of the mean size) in rev-vdW-DF2, 0.50 (55%) in r²SCAN+rVV10, 0.35 (39%) in optB88-vdW and 0.16 (18%) in RPBE. On average rev-vdW-DF2 put the 7 from the gas 0.56 eV (77%) too low, the 5 splittings on the surface 0.29 eV (31%) too low and the 3 recombinations 0.28 eV (22%) too high. In rev-vdW-DF2, 29 differences between them of over 0.2 eV (0.87 on average) were 58% off, and 86% had the right sign. So rev-vdW-DF2 missed our pass mark (0.2 eV and 25%, with differences under 50% off and 85% right in sign). RPBE met it. Trends between faces are barely tested. No measured case had a halogen, a precursor or a large ligand, or was on Mo or a silicide.", "A random 162 steps were searched again on PET-MAD alone, about three times as hard and from another seed. In rev-vdW-DF2 its top was over 0.1 eV lower (about 14% of a typical barrier) in 24, and that much higher in 11. Only 10 of the lower ones were converged saddles that lead to the products, and those were at most 0.5 eV lower.", "As a test of the program alone, VASP made r²SCAN+rVV10 single points on the same structures for 1099 steps of smaller fragments without spin. Its barriers differed from our DFT code's by a mean 0.004 eV (0.6% of their mean size), and by at most 0.03."], "outcome": "The top is a saddle that was converged on DFT's forces, with a negative curvature along its mode. DFT relaxations from its two sides gave the structures before and after it. Those could stop at 0.05 eV/Å, so either may be a shelf and no true minimum.", "top_above_the_reactants_eV": {"rev-vdW-DF2": 1.0, "r²SCAN+rVV10": 1.05, "optB88-vdW": 1.09, "RPBE": 1.11, "range": "0.11 eV, 10% of their mean size (0.09 eV without RPBE)"}, "reaction_energy_eV": {"rev-vdW-DF2": -0.5, "r²SCAN+rVV10": -0.59, "optB88-vdW": -0.44, "RPBE": -0.51, "range": "0.15 eV, 29% of their mean size (0.15 eV without RPBE)", "signs": "agree"}, "rates": {"about": "By transition-state theory, at kT/h over the highest in free energy of the top and the two sides, with no tunnelling, diffusion or count of equivalent paths. Where two fragments meet, a constant is per site, and is to be multiplied by both coverages. The adsorbate's atoms vibrate harmonically on a rigid slab, with imaginary modes and those under 50 cm⁻¹ raised to that, which understates the entropy of what is loosely bound.", "°C": [200, 300, 400], "forward": {"rev-vdW-DF2_zero_point_change_to_the_top_eV": -0.09, "rev-vdW-DF2_prefactor_over_the_top_at_300_°C_per_s": "2.0e+12", "log10_rate_constant_per_s": {"rev-vdW-DF2": [2.5, 4.3, 5.5], "r²SCAN+rVV10": [2.0, 3.9, 5.2], "optB88-vdW": [1.6, 3.5, 4.9], "RPBE": [1.4, 3.4, 4.7], "range": [1.1, 0.9, 0.8], "range_without_RPBE": [0.9, 0.8, 0.6]}}, "backward": {"rev-vdW-DF2_zero_point_change_to_the_top_eV": -0.01, "rev-vdW-DF2_prefactor_over_the_top_at_300_°C_per_s": "1.3e+12", "log10_rate_constant_per_s": {"rev-vdW-DF2": [-3.7, -1.0, 1.0], "r²SCAN+rVV10": [-5.2, -2.1, 0.0], "optB88-vdW": [-4.0, -1.2, 0.8], "RPBE": [-5.0, -2.0, 0.1], "range": [1.5, 1.1, 1.0], "range_without_RPBE": [1.5, 1.1, 1.0]}}}, "in_rev-vdW-DF2": {"apart": {"CH3C(CH)O*": "C to 2 Ir; O to 1 Ir", "CH3CO*": "C to 1 Ir; O to 1 Ir", "CH*": "C to 3 Ir"}, "along_the_path": {"before": {"eV_against_the_top_on_the_structures_mesh": -0.69, "parting_C1–C3_Å": 1.44, "bonded": "C to 2 Ir; O to 1 Ir"}, "top": {"eV_against_the_top_on_the_structures_mesh": 0.0, "parting_C1–C3_Å": 1.78, "bonded": "C to 3 Ir; C to 1 Ir; O to 1 Ir"}, "after": {"eV_against_the_top_on_the_structures_mesh": -1.0, "parting_C1–C3_Å": 2.95, "bonded": "C to 3 Ir; C to 1 Ir; O to 1 Ir"}}, "at_the_top": {"bonds_to_the_slab_Å": {"C1–Ir(s)": [2.01, 2.12, 2.22], "C3–Ir(s)": [2.05], "O8–Ir(s)": [2.05]}, "own_bonds_Å": {"C1–H2": 1.1, "C1–C3": 1.78, "C3–C4": 1.5, "C4–H5": 1.1, "C4–H6": 1.1, "C4–H7": 1.1, "C3–O8": 1.31}, "bader_charge_e": -0.56, "bader_charges_e": {"C1": -0.41, "H2": 0.12, "C3": 0.59, "C4": 0.03, "H5": 0.03, "H6": 0.04, "H7": 0.03, "O8": -0.99}, "work_function_eV": {"clean": 5.53, "with_it": 5.01}, "d_band_centre_of_the_bonded_atoms_when_clean_eV": -2.09, "largest_move_of_a_slab_atom_Å": 0.1, "wavenumbers_cm-1": "512i 119 151 174 184 299 356 427 466 592 613 638 869 935 987 1072 1245 1339 1412 1420 2938 2990 3005 3040", "structure_Å": "C1 0.00 0.00 0.93; H2 -0.71 -0.26 1.73; C3 1.30 0.75 1.89; C4 0.81 1.33 3.19; H5 -0.17 1.81 3.06; H6 1.53 2.08 3.53; H7 0.75 0.54 3.95; O8 2.40 0.03 1.96; Ir(s) -1.38 0.74 -0.64; Ir(s) 0.68 -1.04 -0.65; Ir(s) 1.06 1.62 0.05; Ir(s) 3.18 -0.19 0.08"}}, "run_times": ["a search for a fragment's poses with the learned potential PET-MAD (80 atoms): 846 s on 16 vCPUs (Intel Xeon).", "a search for a step's saddles with the learned potential PET-MAD (80 atoms): 765 s on 16 vCPUs (Intel Xeon).", "rev-vdW-DF2 search for a saddle and its ends in our DFT code, with the learned potential PET-MAD choosing the steps (80 atoms): 943 s on 16 vCPUs (AMD EPYC).", "rev-vdW-DF2 relaxation of a slab in our DFT code (72 atoms): 37 s on 16 vCPUs (AMD EPYC).", "rev-vdW-DF2 single point on a slab in our DFT code, with a search for lower electronic states, 3 runs (72 to 80 atoms): 23 to 946 s each on 16 vCPUs (AMD EPYC, Intel Xeon).", "r²SCAN+rVV10 single point on a slab in our DFT code, with a search for lower electronic states, 2 runs (72 to 80 atoms): 120 to 487 s each on 16 vCPUs (AMD EPYC, Intel Xeon).", "optB88-vdW single point on a slab in our DFT code, with a search for lower electronic states, 2 runs (72 to 80 atoms): 48 to 69 s each on 16 vCPUs (AMD EPYC).", "RPBE single point on a slab in our DFT code, with a search for lower electronic states, 2 runs (72 to 80 atoms): 37 to 58 s each on 16 vCPUs (AMD EPYC, Intel Xeon).", "searches for saddles and their ends with a learned potential, and not DFT (80 atoms): 23 s on one shared H100.", "rev-vdW-DF2 force constants of an adsorbate by finite differences in our DFT code, 2 runs (80 atoms): 890 to 1,078 s each on 16 vCPUs (Intel Xeon)."]}